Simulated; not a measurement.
{"formula": "LiNbO3", "space_group": "R3c", "property": "point defect", "of": {"defect": "Ru on Nb's site"}, "method": {"name": "r²SCAN supercell at one k-point, searched from several starting structures in PBEsol, relaxed in VASP, given its energies by single points in our DFT code, corrected for its size, and set against HSE06's band edges, with VASP's changes of energy in a larger supercell of 190 atoms", "program": "VASP 6.6.1 for the supercells' structures, with our DFT code for their energies, our DFT code for the band edges and the permittivity, and pydefect 0.10.1 for the correction", "known_error": "Twenty-nine levels of Ti to Cu, nearly all in tetrahedral semiconductors, were 0.2 eV from measured ones on average, but both in gaps of over 3.5 eV were 0.8 too high; formation energies were 0.5 eV off for Schottky and Frenkel pairs, nearly all in halides, and a like calculation of neutral oxygen vacancies was 0.8 eV off; those tests had no larger supercell and no 4d or 5d guest. All those tests but the oxygen vacancies' had VASP's energies for the supercells, and not our DFT code's. The cells weren't relaxed again in our DFT code, which would usually change the energies only slightly. A capture's relaxation and emission peak are more sensitive to that."}, "notes": ["Charges from +3 to −3 were calculated, in a supercell of 80 atoms whose images lie 10.3 Å apart. There, at one mean-value k-point, away from Γ, VASP relaxed 41 defect structures with PBEsol, and then, with r²SCAN, the best at each charge that the defect held. A relaxation stops, often at its first step in the second functional, once it is predicted to gain under 4 meV more in the first or 8 meV in the second, and that gain is counted. One that runs out of steps may have up to 50 meV left. The size correction (after Kumagai and Oba) uses a static permittivity of 24 to 39 by axis.", "Where Ru has a partly filled d or f shell, its levels are less sure, since r²SCAN misplaces such a shell.", "The remaining notes are on the crystal's structure and ground state.", "In a wide-gap oxide of Ti, V, Nb, Ta, Mo or W, the gap in r²SCAN is typically 0 to 15% below the measured edge of absorption, by our tests."], "caution": "Some of these results are doubtful; see the notes after them.", "structure": {"cell": {"a": 5.137, "c": 13.885}, "sites": [["Li", "6a", 0, 0, 0], ["Nb", "6a", 0, 0, 0.2178], ["O", "18b", 0.0448, 0.3436, 0.2808]], "relaxed_in": "r²SCAN", "starting_structure": "a measured one from the Crystallography Open Database"}, "values": {"host_band_gap_eV": 5.03, "stable_charges": null, "transition_levels": [{"charges": "+3/+2", "above_valence_band_eV": null, "below_conduction_band_eV": null}, {"charges": "+2/+1", "above_valence_band_eV": null, "below_conduction_band_eV": null}, {"charges": "+1/0", "above_valence_band_eV": 1.74, "below_conduction_band_eV": 3.29}, {"charges": "0/-1", "above_valence_band_eV": 3.2, "below_conduction_band_eV": 1.83}, {"charges": "-1/-2", "above_valence_band_eV": 3.58, "below_conduction_band_eV": 1.46}, {"charges": "-2/-3", "above_valence_band_eV": 4.02, "below_conduction_band_eV": 1.02}], "formation_energy_with_fermi_level_at_valence_band_top_eV": {"+3": null, "+2": null, "+1": -1.13, "0": 0.62, "-1": 3.82, "-2": 7.39, "-3": 11.41}, "formation_energy_with_fermi_level_in_mid_gap_eV": 0.62, "growth_for_these_energies": {"favours_the_defect": "most", "chemical_potentials_from_elements_at_0_K_eV": {"Ru": -1.38, "Nb": -7.71}, "in_equilibrium_with": ["O₂ gas at 1000 K and 1 bar", "solid Li₃NbO₄ from the Materials Project", "solid RuO₂ from the Materials Project"]}, "unpaired_electrons": {"+3": 0, "+2": 1, "+1": 2, "0": 3, "-1": 2, "-2": 1, "-3": 0}, "capture_of_a_carrier": {"charge_before": -1, "captures": "hole", "zero_phonon_line_eV": 3.2, "relaxation_energy_eV": 0.77, "mean_phonon_energy_meV": 82, "huang_rhys_factor": 9.5, "classical_barrier_to_nonradiative_capture_eV": 1.91, "emission_peak_if_radiative_eV": 2.43, "emission_width_at_300_K_eV": 0.62}}, "ground_state": {"method": "r²SCAN", "program": "our DFT code", "energy_above_hull_meV_per_atom": 0, "magnetic_order": "none"}, "notes_on_the_results": {"notes": ["Aligned by the mean electrostatic potential, HSE06's valence-band top lies 0.72 eV below r²SCAN's, and its conduction-band bottom 0.37 eV above r²SCAN's, whose gap is 3.94 eV with the supercell's settings. Unless it is said below, a deep level stays put while those edges move, so its depth changes by that edge's shift.", "The formation energies and levels are from single points in our DFT code with r²SCAN, at the same k-point, on the structures that VASP relaxed: the perfect cell's and the defect's at charges of +3, +2, +1, 0, −1, −2 and −3. The elements' energies are our DFT code's too, as the chemical potentials are. The structures, the spins, the orbitals that decide which states count, the changes in the larger supercell and the relaxation that follows a capture are VASP's. So are r²SCAN's own gap and band edges above, and the energy by which the perfect crystal traps a carrier, which therefore compares only roughly with the energies here.", "With r²SCAN, VASP also relaxed the states that are stable or nearly so in a larger supercell, of 190 atoms whose images lie 13.7 Å apart, and corrected them likewise. That changed their energies by +0.03 eV at +3, 0.00 eV at +2, 0.00 eV at +1, 0.00 eV at 0, +0.06 eV at −1, +0.06 eV at −2 and +0.06 eV at −3. The results include those changes, while the structures, the relaxation that follows a capture and any other state's energy are the first cell's. Counting from the valence-band top, the first cell alone gave (+3/+2) at 1.33 eV; (+2/+1) at 1.54 eV; (+1/0) at 1.74 eV; (0/−1) at 3.15 eV; (−1/−2) at 3.58 eV; (−2/−3) at 4.02 eV. Not all of that is settled.", "At a charge of −3, it has 6 O at 2.01 to 2.04 Å, where Nb had 6 O at 1.88 to 2.14 Å. At a charge of −2, with one unpaired electron and 78% of the atoms' spin on one Ru, it has 6 O at 1.98 to 2.03 Å, where Nb had 6 O at 1.88 to 2.14 Å. At a charge of −1, with two unpaired electrons and 76% of the atoms' spin on one Ru, it has 6 O at 1.89 to 2.03 Å, where Nb had 6 O at 1.88 to 2.14 Å. At a charge of 0, with three unpaired electrons and 70% of the atoms' spin on one Ru, it has 6 O at 1.88 to 2.03 Å, where Nb had 6 O at 1.88 to 2.14 Å. At a charge of +1, with two unpaired electrons and 69% of the atoms' spin on one Ru, it has 6 O at 1.83 to 2.02 Å, where Nb had 6 O at 1.88 to 2.14 Å.", "At a charge of −1 the defect can capture a hole from the valence-band top, which frees 3.20 eV. The atoms then move, by 1.5 amu^½ Å in mass-weighted distance, and give 0.77 eV to phonons, so the emission peaks at 2.43 eV. Of that relaxation, 0.32 eV is the correction for the cell's size, mostly for the ions' polarisation beyond it. The motion and its forces are only those within the cell. By the forces that set off that motion, the phonons' mean energy is 82 meV, and so the Huang–Rhys factor is 9.5. That makes the band 0.59 eV wide at half its height in the cold, and 0.62 eV at 300 K. The two states' parabolas cross 1.9 eV up, which is the classical barrier to capture without light. Any error in HSE06's gap passes into these energies. Stiff modes rule the phonons' mean energy, so the Huang–Rhys factor is a lower bound. This isn't the light of a transition within Ru's own d or f shells, which wasn't calculated. The hole is taken from its band's edge, though by this method it first traps itself in this crystal, by 0.73 eV, which would lower the zero-phonon line by as much. In our tests in GaN, this method's emission peaks were 0.15 to 0.9 eV too low.", "This method gives each carrier all of its band edge's move from r²SCAN to HSE06, or none of it, though a carrier may really take a part. Carriers that several atoms near the defect share, or that spread widely only in the larger supercell, are given none, which may leave the calculated state too low at a charge of +3, +2 and +1. So the energy at a charge of +3 or +2 turns on that, and isn't settled. That leaves the list of stable charges and the levels (+3/+2) and (+2/+1) unsettled.", "These numbers aren't settled, and are only for information. The charges that came out stable are +3, +2, +1, 0, −1, −2 and −3. With the Fermi level at the valence-band top, the formation energy came out at −3.96 eV at a charge of +3 and −2.66 eV at +2. Counted from the valence-band top, the runs put the level (+3/+2) at 1.30 eV and the level (+2/+1) at 1.54 eV.", "O₂ is taken as no richer than at 1000 K and 1 bar, and all else is at 0 K. With the Fermi level less than 1.13 eV above the valence-band top, or less than 1.33 eV below the conduction-band bottom, its energy is below zero, so it would form until it had pushed the Fermi level back.", "Its structure at a charge of +3 and +2 isn't described here, and may differ by bonds that are broken or made. No charge more positive than +3 was calculated, though it may reach one, so a level may be missing, and the formation energy too high. Each charge's spin was chosen at a k-point that splits degenerate levels, and in PBEsol unless another came close there, so a higher one may be the true one. Only the nearest neighbours are listed, so longer bonds may be left out. In such a compound of Nb, HSE06's gap may be too wide as well as too narrow, and the levels' depths err with it. The edges' error also passes into the formation energies of charged states, and of those with a shallow or localised carrier."]}, "run_times": {"this_property": ["Our DFT code, r²SCAN single point, 9 runs: from 6 s (10 atoms, 108 k-points) to 69 s (80 atoms, 1 k-point, spin-polarised) on 4 vCPUs, summing to 6.7 min.", "Our DFT code, HSE06 single point with band energies (10 atoms, 4×4×4 k-mesh, bands at 5 k-points): 23 s on 16 vCPUs (AMD EPYC).", "Our DFT code, r²SCAN single point with band energies (10 atoms, 6×6×6 k-mesh, bands at 4 k-points): 8 s on 4 vCPUs (AMD EPYC).", "Our DFT code, r²SCAN DFPT Γ-point phonons, permittivity and Born charges with their ground state (10 atoms, 108 k-points, further k-points of its own for the field's response): 26 s on 4 vCPUs (AMD EPYC 9R45).", "pydefect, finite-size charge corrections, 51 runs: 2 to 3 s each on 4 vCPUs, summing to 1.8 min.", "Its runs, timed or not, include those on the perfect crystal, and any on an element, but not those behind its hull of competing phases."]}}